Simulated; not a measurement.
{"formula": "Pb3Sb8S15", "space_group": "C2/c", "property": "Bader charges", "method": {"name": "r²SCAN+rVV10, with Bader's analysis of the density", "program": "our DFT code", "known_error": "In our tests on over 100 crystals, our DFT code's and VASP's mean charges of an element differed by 0.01 e in the median, and by about 0.3 e at most, in perchlorates, where our DFT code's match a calculation with all the electrons."}, "notes": ["Sites are numbered by element in the order of the structure's list, and are given only where an element's atoms differ by 0.05 e or more.", "A Bader charge is not an oxidation state: in a salt it's usually smaller, and in an alloy it also counts how the atoms share the space.", "Our own script averages the atoms' charges, and gives any maximum of the density on a bond between two like atoms of a non-metal or metalloid to those atoms.", "The values leave out spin–orbit coupling."], "caution": "The crystal's structure or ground state is in some doubt; see the notes after the results.", "structure": {"cell": {"a": 13.461, "b": 11.715, "c": 17.167, "beta": 94.89}, "sites": [["Pb", "4e", 0, 0.1271, 0.25], ["Pb", "8f", 0.1912, 0.4271, 0.6675], ["Sb", "8f", 0.0883, 0.4487, 0.4194], ["Sb", "8f", 0.0934, 0.1803, 0.8433], ["Sb", "8f", 0.1296, 0.1344, 0.5056], ["Sb", "8f", 0.1383, 0.247, 0.0607], ["S", "4e", 0, 0.6833, 0.25], ["S", "8f", 0.028, 0.0819, 0.0839], ["S", "8f", 0.0315, 0.3647, 0.538], ["S", "8f", 0.0678, 0.3679, 0.1624], ["S", "8f", 0.1438, 0.0482, 0.7455], ["S", "8f", 0.1858, 0.2575, 0.3991], ["S", "8f", 0.2301, 0.3209, 0.8383], ["S", "8f", 0.235, 0.0265, 0.9653]], "relaxed_in": "r²SCAN+rVV10", "starting_structure": "a measured one from the Crystallography Open Database"}, "values": {"mean_charges_e": {"Pb": 1.12, "Sb": 1.25, "S": -0.89}, "charges_of_unlike_sites_e": {"Sb1": 1.28, "Sb2": 1.21, "Sb3": 1.28, "Sb4": 1.24, "S1": -0.88, "S2": -0.86, "S3": -0.93, "S4": -0.87, "S5": -0.88, "S6": -0.91, "S7": -0.85, "S8": -0.95}, "mean_basin_volumes_Å3": {"Pb": 25.1, "Sb": 23.0, "S": 27.7}}, "ground_state": {"method": "r²SCAN+rVV10", "program": "our DFT code", "energy_above_hull_meV_per_atom": 0, "magnetic_order": "none"}, "notes_on_the_results": {"notes": ["The remaining notes are on the crystal's structure and ground state.", "Spin–orbit coupling narrows the gap in r²SCAN+rVV10 little, if at all. In our tests on such compounds of Pb, Bi or Po, that gap was typically 20 to 30% narrower than HSE06's, which may itself be too wide."]}, "run_times": {"this_property": ["Our DFT code, r²SCAN+rVV10 single point with Bader charges (52 atoms, 36 k-points): 62 s on 16 vCPUs (AMD EPYC)."]}}